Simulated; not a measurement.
{"conductor": "Ru (hcp)", "boundary": "(21-31) twin boundary", "disorientation_deg": 32, "guest": "Ta", "series": ["The resistance that guests add to the (21-31) twin boundary of Ru (hcp)", "The resistance that Ta adds to conductors' grain boundaries"], "method": "Landauer transmission at zero bias between two semi-infinite perfect crystals, from plane-wave PAW DFT in our DFT code, in r²SCAN, PBEsol and LAK (the meta-GGA of Lebeda, Aschebrock and Kümmel), all on one structure. The junction's potential comes from a slab of 108 atoms, with about 15 Å or more of each crystal, k-points that span 38 Å or more, a Gaussian smearing of 0.1 eV and no search for lower electronic states. Each crystal's potential comes from a bulk run of its own. The plane waves fade out smoothly around 450 eV in r²SCAN, 360 eV in PBEsol and 570 eV in LAK. The conductance per area, G, is averaged over the electrons' energies at 300 K, with the atoms at rest, and is summed over 498 inequivalent k-points in r²SCAN, which the program refined. With G₁ and G₂ the perfect crystals' ballistic conductances, the specific resistance is 1/G − (1/G₁ + 1/G₂)/2, a formula that takes the arriving electrons' directions to be randomised. 1 fΩ m² is 10⁻¹⁵ Ω m². Those sizes and methods are of the cell with 3.21 guests per nm². The clean boundary has the same cutoffs, in its own repeat.", "structure_found_by": "The clean boundary is flat, ordered and at 0 K. 1,665 trials on interatomic potentials, ranked by the learned potential PET-MAD, proposed its forms. r²SCAN relaxed the best in a periodic bicrystal, whose boundaries are about 12 Å apart, and this is the lowest that ended soundly, or the simplest that ties with it. It was then set between two perfect crystals at r²SCAN's lattice, which were held at the offset of that bicrystal's grains, and r²SCAN relaxed the 18 Å between them again, in a slab with about 7 Å or more of each. At 1.07 guests per nm², a learned potential proposed the guest's sites, r²SCAN relaxed 7 of them, and the lowest sound one was taken. Each denser cell starts from that site in a smaller repeat, with no new search, so it needn't be the lowest form at its coverage, and whether it would form wasn't calculated. Every cell was relaxed as a bicrystal with guests at one of its two boundaries, whose grains could part and slide, and then between perfect crystals as the clean one was. The guests are an ordered array, and not a random one. The dilute guest had no moment over 0.1 μB, so no cell has spin.", "tests": "On 15 ordered grain boundaries in 11 conductors, 25 Å of each crystal in the slab changed the resistance by at most 0.5%. Relaxing a region about 10 Å thicker around each of those boundaries changed its resistance by at most 2%. As a second code, SIESTA with TBtrans repeated 200 of our smaller ordered boundaries in PBEsol, on the same structures and by the same formula. Of those, 95 had a guest, and 183 were drawn at random. It gave no result on 2 more. Our DFT code's whole resistance differed from SIESTA's by a median 1.3%, and by at most 20%. In seven null tests, in which the guest was the host's own atom in a shaken supercell, the resistance came within 1.5% of the clean boundary's, and our margin for a real change is twice that. Without the refined run, what the guests add in the main method moved by a median 0.2% of the clean boundary's resistance, and by at most 3%, in 51 cells of 19 cases. A null test at copper's coherent twin was then 3.6% off, so without that run the margin is 7% at a boundary that reflects under a tenth.", "lab_check": "We found no usable measurement of what a known amount of an impurity adds to a boundary's resistance. On elemental metals' clean boundaries this method missed its lab check, as in earlier studies, since real polycrystals resisted up to several times as much.", "the_dilute_site": {"about": "In r²SCAN, PBEsol and RPBE, on r²SCAN's structures, scaled to each method's lattice, at a fixed length and at 0 K. A negative energy favours the boundary over the guest's lowest site in the bulk. In 20 tests, twice the area moved such an energy by about 0.04 eV on average (3 to 6% of the mean size), and by 0.2 eV at most. The lab check above isn't of these energies.", "sort": "in place of Ru", "distance_from_the_boundary's_plane_A": 0.55, "segregation_energy_eV": {"r²SCAN": -0.58, "PBEsol": -0.64, "RPBE": -0.54}}, "by_coverage": [{"guests_per_nm2": 1.07, "guests'_spacing_along_their_rows_and_between_those_A": [8.9, 10.5], "doubts": ["Some of these results are doubtful; see the notes after them."], "results": {"r²SCAN": {"specific_resistance_fOhm_m2": 0.801, "conductance_per_fOhm_m2": 0.685, "perfect_crystal's_ballistic_conductance_per_fOhm_m2": 1.52, "percent_of_channels_reflected": 54.9, "program's_estimate_of_the_k_sum's_error_in_the_conductance_percent": 0.9}, "PBEsol": {"specific_resistance_fOhm_m2": 0.798, "conductance_per_fOhm_m2": 0.685, "perfect_crystal's_ballistic_conductance_per_fOhm_m2": 1.51, "percent_of_channels_reflected": 54.6, "program's_estimate_of_the_k_sum's_error_in_the_conductance_percent": 0.9}, "LAK": {"specific_resistance_fOhm_m2": 0.816, "conductance_per_fOhm_m2": 0.6787, "perfect_crystal's_ballistic_conductance_per_fOhm_m2": 1.52, "percent_of_channels_reflected": 55.4, "program's_estimate_of_the_k_sum's_error_in_the_conductance_percent": 0.9}}, "clean_boundary's_specific_resistance_fOhm_m2": {"r²SCAN": 0.767, "PBEsol": 0.767, "LAK": 0.778}, "added_resistance_fOhm_m2": {"r²SCAN": 0.034, "PBEsol": 0.031, "LAK": 0.037}, "added_as_percent_of_the_clean": {"r²SCAN": 4, "PBEsol": 4, "LAK": 5}, "agreement": "All 3 methods with a value have it raise the resistance, by 4% to 5%.", "in_r²SCAN": {"guest's_neighbours_within_1.25_times_its_shortest_bonds_A": {"Ru": [2.53, 2.56, 2.67, 2.73, 2.74, 2.78, 2.85, 2.88, 2.96, 3.04]}, "widening_over_the_clean_boundary_A": 0.04, "grains'_slide_from_the_start_A": 0.02, "largest_change_in_a_distance_under_3.5_A_from_the_start_A": 0.02, "guest's_Bader_charge_e": 1.42}, "notes_on_the_results": {"doubts": ["In r²SCAN and PBEsol and LAK this cell or the clean one lacks the second, refined self-consistent run, so their difference is less sure."]}}, {"guests_per_nm2": 3.21, "guests'_spacing_along_their_rows_and_between_those_A": [5.0, 6.2], "doubts": ["Some of these results are doubtful; see the notes after them."], "results": {"r²SCAN": {"specific_resistance_fOhm_m2": 0.888, "conductance_per_fOhm_m2": 0.6461, "perfect_crystal's_ballistic_conductance_per_fOhm_m2": 1.51, "percent_of_channels_reflected": 57.3, "program's_estimate_of_the_k_sum's_error_in_the_conductance_percent": 0.8}, "PBEsol": {"specific_resistance_fOhm_m2": 0.878, "conductance_per_fOhm_m2": 0.6485, "perfect_crystal's_ballistic_conductance_per_fOhm_m2": 1.51, "percent_of_channels_reflected": 56.9, "program's_estimate_of_the_k_sum's_error_in_the_conductance_percent": 0.8}, "LAK": {"specific_resistance_fOhm_m2": 0.908, "conductance_per_fOhm_m2": 0.6381, "perfect_crystal's_ballistic_conductance_per_fOhm_m2": 1.52, "percent_of_channels_reflected": 58.0, "program's_estimate_of_the_k_sum's_error_in_the_conductance_percent": 0.8}}, "clean_boundary's_specific_resistance_fOhm_m2": {"r²SCAN": 0.767, "PBEsol": 0.767, "LAK": 0.778}, "added_resistance_fOhm_m2": {"r²SCAN": 0.12, "PBEsol": 0.111, "LAK": 0.13}, "added_as_percent_of_the_clean": {"r²SCAN": 16, "PBEsol": 14, "LAK": 17}, "agreement": "All 3 methods with a value have it raise the resistance, by 14% to 17%.", "in_r²SCAN": {"guest's_neighbours_within_1.25_times_its_shortest_bonds_A": {"Ru": [2.54, 2.57, 2.66, 2.75, 2.76, 2.79, 2.88, 2.89, 2.98, 3.08]}, "widening_over_the_clean_boundary_A": 0.11, "grains'_slide_from_the_start_A": 0.1, "largest_change_in_a_distance_under_3.5_A_from_the_start_A": 0.08, "guest's_Bader_charge_e": 1.41}, "notes_on_the_results": {"doubts": ["In r²SCAN and PBEsol and LAK this cell or the clean one lacks the second, refined self-consistent run, so their difference is less sure."]}}], "the_boundary": {"about": "In r²SCAN, for the clean boundary in the periodic bicrystal. A bond joins atoms within 3.24 Å. An atom is disturbed if its neighbours lie, as a root mean square, over a tenth of the shortest bond from their places in either grain.", "lattice_constants_A": [2.704, 2.704, 4.262], "energy_J_m2": 1.965, "excess_volume_A3_per_A2": 0.3, "repeat's_area_A2": 31.1, "the_boundary's_plane_is": "no mirror or glide plane", "disturbed_atoms_per_nm2": 35.3, "net_bonds_missing_per_nm2": 22.5, "shortest_distances_A": {"bicrystal": {"Ru–Ru": 2.33}, "bulk": {"Ru–Ru": 2.64}}}, "structure_at_3.21_guests_per_nm2": {"guest's_place_among_the_atoms_between_counted_from_0": 20, "repeat_in_the_plane_A": [[5.0477, 0.0, 0.0], [-1.4262, 6.1701, 0.0]], "lower_crystal": {"fills_the_heights_below_A": 3.779, "vectors_A": [[5.0477, 0.0, 0.0], [-1.4262, 6.1701, 0.0], [1.4486, 2.1125, 0.8666]], "atoms_A": [["Ru", -0.527, 2.922, 6.018], ["Ru", -3.051, 2.626, 6.74]]}, "atoms_between_A": [["Ru", 1.271, 2.463, 4.141], ["Ru", 0.201, 4.87, 4.29], ["Ru", 2.724, 4.574, 5.013], ["Ru", 3.075, 0.807, 5.153], ["Ru", 0.548, 0.517, 5.867], ["Ru", -0.527, 2.925, 6.017], ["Ru", 1.999, 2.62, 6.729], ["Ru", 0.922, 5.034, 6.883], ["Ru", 3.446, 4.752, 7.632], ["Ru", 3.804, 0.981, 7.761], ["Ru", 1.272, 0.673, 8.472], ["Ru", 0.196, 3.1, 8.606], ["Ru", 2.75, 2.81, 9.301], ["Ru", 1.621, 5.173, 9.525], ["Ru", -0.915, 4.909, 10.265], ["Ru", 4.536, 1.123, 10.376], ["Ru", 2.026, 0.901, 10.963], ["Ru", 0.926, 3.224, 11.121], ["Ru", 3.372, 2.93, 11.923], ["Ru", 2.203, 5.434, 12.186], ["Ta", 0.88, 0.014, 13.046], ["Ru", 0.493, 3.625, 13.423], ["Ru", 4.044, 1.548, 14.137], ["Ru", 3.041, 3.962, 14.183], ["Ru", 1.525, 1.859, 14.999], ["Ru", 1.24, 5.609, 15.054], ["Ru", -1.316, 5.902, 15.803], ["Ru", -0.245, 3.516, 16.003], ["Ru", 2.296, 3.791, 16.697], ["Ru", 3.376, 1.396, 16.807], ["Ru", 0.858, 1.687, 17.541], ["Ru", 0.506, 5.453, 17.68], ["Ru", 3.025, 5.746, 18.404], ["Ru", 4.102, 3.332, 18.566], ["Ru", 1.576, 3.633, 19.293], ["Ru", 2.655, 1.222, 19.421], ["Ru", 0.129, 1.52, 20.154], ["Ru", -0.225, 5.281, 20.291], ["Ru", 2.301, 5.579, 21.01], ["Ru", 3.373, 3.172, 21.164]], "upper_crystal": {"fills_the_heights_above_A": 21.521, "vectors_A": [[-5.0477, 0.0, 0.0], [1.4262, -6.1701, 0.0], [-1.4486, -2.1125, 0.8666]], "atoms_A": [["Ru", 4.099, 3.334, 18.56], ["Ru", 6.623, 3.631, 19.282]]}}, "run_times": ["r²SCAN relaxation between two leads, in our DFT code (72 atoms): 11 s on one H200.", "r²SCAN relaxation of a bicrystal and its third vector, in our DFT code, 2 runs (168 atoms): 310 to 797 s each on 32 vCPUs (AMD EPYC 9755).", "r²SCAN relaxation between two leads, in our DFT code, 2 runs (72 to 216 atoms): 254 to 978 s each on 32 vCPUs (Intel Xeon).", "r²SCAN transmission in our DFT code (324 atoms): 367 s on one H100.", "PBEsol transmission in our DFT code, 2 runs (108 to 324 atoms): 102 to 528 s each on one H100.", "LAK transmission in our DFT code (324 atoms): 717 s on one H100.", "r²SCAN transmission in our DFT code, 2 runs (108 atoms): 1,641 to 1,850 s each on 32 vCPUs (AMD EPYC 9755).", "LAK transmission in our DFT code, 2 runs (108 atoms): 2,196 to 2,725 s each on 32 vCPUs (AMD EPYC 9755, Intel Xeon).", "r²SCAN relaxation of a bicrystal and its third vector, in our DFT code, 2 runs (56 atoms): 125 to 181 s each on 16 vCPUs (Intel Xeon, Intel Xeon 6975P-C).", "PBEsol transmission in our DFT code (108 atoms): 755 s on 32 vCPUs (AMD EPYC)."]}